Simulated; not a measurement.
{"material": "amorphous Sb₃₆As₂₈Se₃₆", "nominal_atomic_percent": {"As": 28.0, "Sb": 36.0, "Se": 36.0}, "how_its_cells_were_made": "A learned potential (a NEP) cooled 6 melts of about 100 atoms (starting temperature 1200 K) at 0.7 K/ps, under 0.3 GPa, and another, PET-MAD, annealed them. VASP, in r²SCAN+rVV10 without spin, then relaxed each glass's atoms and volume at 0 K. The melts were cooled under a load, which was chosen to bring six trial glasses near their measured densities. So fast a quench leaves more disorder than a real glass has, and the composition may really crystallise or unmix.", "cells": 6, "density": {"method": "The volume that VASP's r²SCAN+rVV10 gave after the learned potential's quench.", "known_error": "It was about 4% under the measured density in 32 chalcogenide glasses and films.", "g_per_cm3": 5.31}, "thermal_conductivity": {"method": "Calculated by the harmonic theory of Allen and Feldman, in r²SCAN+rVV10 without spin, by our plane-wave PAW DFT code. That relaxed each cell's atoms again at its volume, to 0.003 eV/Å, and found its force constants by perturbation theory, at 300 eV and Γ. They were interpolated to 4×4×4 wavevectors, with the long-ranged forces of the Born charges. Those forces are left out in cells 2 and 3, and the levels there are smeared by 0.05 eV. A mode's diffusivity sums its couplings to the others by the heat flux, and we gave that sum's delta function a Gaussian's standard deviation of 0.34 to 0.36 meV, which is four spacings of the lower half of the modes. The modes have Bose–Einstein statistics, and the structure is frozen at every temperature. Anharmonicity, the long free paths of sound waves, any electrons' heat and a film's interfaces are left out.", "known_error": "It usually reads low, and it failed its check on changes. For about 35 chalcogenide glasses and films at room temperature, it gave a median of about 0.75 of the measured value, and 0.6 to 1.15 for eight in ten. Most bulk selenides read about 0.7, as did Ge₂Sb₂Te₅, the best-measured film, while one laboratory's films and two Te-rich glasses mostly read high. It followed the changes among bulk Ge–Ga–Se glasses, but among like tellurides it did worse than assuming none. Other temperatures are unchecked, and many such glasses soften or crystallise below 600 K.", "numerical_tests": "In tests on about ten chalcogenide cells, another k-point moved the value at 300 K by up to 4%, and the recommended 500 eV by about 1% at most. Leaving out the Born charges' forces lowered it by 2 to 6%. VASP's force constants, with our own sum, gave 7% more in one cell. Twice the atoms moved GeSe₂'s by −1 ± 3%.", "cautions": ["Some of these results are doubtful; see the notes after them."], "at_300_k_w_per_m_k": 0.167, "its_standard_error_over_the_cells": 0.004, "by_cell_at_300_k_w_per_m_k": {"1": 0.175, "2": 0.173, "3": 0.162, "4": 0.172, "5": 0.166, "6": 0.151}, "thermal_diffusivity_at_300_k_mm2_per_s": 0.122, "by_temperature_w_per_m_k": {"100 K": 0.151, "150 K": 0.16, "200 K": 0.164, "250 K": 0.166, "300 K": 0.167, "400 K": 0.168, "500 K": 0.168, "600 K": 0.168}, "notes_on_the_results": {"cautions": ["In cell 1, some interpolated modes away from Γ are imaginary, and are left out.", "Cell 3: Its response to a field was very uneven, or off by over 10% by the program's estimate, so it was run again without the field."]}}, "minimum_thermal_conductivity": {"method": "Cahill and Pohl's formula, for comparison, with the speeds of sound from Voigt's averages of VASP's r²SCAN+rVV10 elastic constants. For those a learned potential proposed how the ions follow a strain.", "known_error": "It reads high. For about 35 chalcogenides, the value at 300 K was a median 1.3 times the measured one, and 1.1 to 2.1 for eight in ten. Such cells' Young's moduli average about 14% under the measured ones, so the speeds are probably a little low.", "longitudinal_and_transverse_speeds_km_per_s": [2.47, 1.32], "at_300_k_w_per_m_k": 0.29, "at_high_temperature_w_per_m_k": 0.3}, "thermodynamics": {"method": "Our harmonic sums over the same r²SCAN+rVV10 modes of our DFT code, at constant volume.", "known_error": "They weren't checked against measurements. They leave out anharmonicity, expansion, the glass transition and the configurational entropy.", "heat_capacity_j_per_g_k": {"100 K": 0.201, "150 K": 0.232, "200 K": 0.246, "250 K": 0.253, "300 K": 0.257, "400 K": 0.262, "500 K": 0.264, "600 K": 0.265}, "vibrational_entropy_at_300_k_j_per_k_and_mole_of_atoms": 43.6, "zero_point_energy_mev_per_atom": 23.0}, "vibrations": {"method": "Our sums over the same harmonic r²SCAN+rVV10 modes and Allen–Feldman diffusivities of our DFT code, with the cells pooled. A participation ratio is 1 where all atoms share a mode's energy equally.", "known_error": "They weren't checked against measurements. In four cells of various glasses, VASP's wavenumbers agreed within about 5 cm⁻¹ (root mean square). So small a cell describes the lowest band poorly, and overstates a localised mode's participation ratio.", "columns": ["per cent of the modes", "their mean diffusivity in mm²/s", "per cent of the conductivity at 300 K", "their mean participation ratio at Γ", "per cent of the infrared intensity at Γ, by the Born charges of cells 1, 4, 5 and 6"], "by_wavenumber_per_cm": {"0 to 20": [2.3, 0.502, 9.8, 0.33, 0.7], "20 to 40": [9.1, 0.304, 23.5, 0.48, 2.5], "40 to 60": [12.0, 0.219, 22.3, 0.49, 4.4], "60 to 80": [12.8, 0.156, 16.9, 0.46, 7.5], "80 to 100": [10.9, 0.119, 10.9, 0.42, 8.3], "100 to 120": [7.4, 0.071, 4.4, 0.28, 7.6], "120 to 140": [3.1, 0.026, 0.7, 0.12, 5.4], "140 to 160": [4.5, 0.035, 1.3, 0.11, 11.3], "160 to 180": [7.3, 0.043, 2.5, 0.18, 19.7], "180 to 200": [10.9, 0.046, 4.0, 0.23, 16.6], "200 to 220": [10.6, 0.036, 3.0, 0.2, 10.9], "220 to 240": [5.8, 0.013, 0.6, 0.09, 3.7], "240 to 260": [3.1, 0.005, 0.1, 0.05, 0.9], "260 to 280": [0.3, 0.003, 0.0, 0.04, 0.2], "280 to 300": [0.1, 0.001, 0.0, 0.02, 0.2]}}, "dielectric_response": {"method": "Perturbation theory in r²SCAN+rVV10 by our DFT code, on one shifted k-point, with the ions' part from the harmonic modes at Γ. One soft mode can dominate that part in a cell, so these are medians over cells 1, 4, 5 and 6.", "known_error": "These weren't checked against measurements, and defect levels in a quenched cell's gap can inflate them. In 99 chalcogenide cells the electronic constant was a median 6% above that of a method in VASP, and the static one 9%. In cells 1, 4, 5 and 6, the program warned that the k-points may be too few for this response.", "electronic_dielectric_constant": 14.6, "static_dielectric_constant": 27.7, "mean_born_charges_e": {"As": -0.11, "Sb": 2.3, "Se": -2.24}}, "run_times": ["r²SCAN+rVV10 relaxation, perturbation theory with a field and Allen–Feldman sums in our DFT code, 5 runs (100 atoms): 974 to 1,141 s each on 16 vCPUs (AMD EPYC).", "r²SCAN+rVV10 relaxation, perturbation theory and Allen–Feldman sums in our DFT code, 2 runs (100 atoms): 988 to 1,000 s each on 16 vCPUs (AMD EPYC)."]}